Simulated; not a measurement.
{"formula": "Cd2Sb2O7", "space_group": "Fd-3m", "property": "relaxed structure and formation energy", "method": {"name": "r²SCAN", "program": "dft", "known_error": "On oxides and halides in our tests, it missed measured formation enthalpies by 0.07 eV per atom and volumes by 1% on average. Its competing phases and elements may have used one too. Put on one zero, their energies agreed within 0.13 meV per atom in nine of ten, but about one magnetic run in fifty ended in another state."}, "notes": ["A learned potential took the relaxation's first steps, and DFT finished it. No distortion of lower symmetry was looked for, except any that an order of spins or orbitals brings, so the crystal may be unstable against one.", "The values with spin–orbit coupling rest on a further run, with no atom moved. All the others leave it out.", "The hull is built from a list of measured and predicted phases of these elements, in the same method. Most of those were relaxed by a learned potential and then loosely by DFT, which in a few left the potential's cell as it was.", "A label such as O1 counts that element's sites, in the structure's order.", "The formation energy is relative to hcp Cd, rhombohedral Sb and O₂ molecules.", "The gap of an oxide of Zn, Cd, In or tetravalent Sn in r²SCAN is often half the real one."], "structure": {"origin_choice": 2, "cell": {"a": 10.299}, "sites": [["Cd", "16c", 0, 0, 0], ["Sb", "16d", 0.5, 0.5, 0.5], ["O", "8a", 0.125, 0.125, 0.125], ["O", "48f", 0.4271, 0.125, 0.125]], "relaxed_in": "r²SCAN", "before_relaxation": {"source": "a calculated one from the Materials Project", "space_group": "Fd-3m", "origin_choice": 2, "cell": {"a": 10.303}, "sites": [["Cd", "16c", 0, 0, 0], ["Sb", "16d", 0.5, 0.5, 0.5], ["O", "8a", 0.125, 0.125, 0.125], ["O", "48f", 0.427, 0.125, 0.125]]}}, "values": {"formation_energy_eV_per_atom": -1.547, "energy_above_hull_meV_per_atom": 0, "cohesive_energy_eV_per_atom": 4.01, "band_gap_eV": 1.32, "gap_is_direct": false, "least_direct_gap_eV": 1.43, "density_g_per_cm3": 7.06, "volume_Å3_per_atom": 12.41, "magnetic_order": "none", "formation_energy_with_spin_orbit_eV_per_atom": -1.538, "band_gap_with_spin_orbit_eV": 1.31, "least_direct_gap_with_spin_orbit_eV": 1.4, "dimensions_of_bonding": 3, "is_polar": false, "nearest_neighbours_Å": {"Sb–O": 1.97, "Cd–O": 2.23}, "neighbours": {"Cd": "8 O (2 at 2.23 and 6 at 2.58 Å, the nearest two 180° apart)", "Sb": "6 O at 1.97 Å [SbO₆ octahedron, angles 86 to 94°]", "O1": "4 Cd at 2.23 Å", "O2": "2 Sb at 1.97 Å (135° apart) and 2 Cd at 2.58 Å"}, "shortest_distances_of_other_pairs_Å": {"Cd–Cd": 3.64, "Cd–Sb": 3.64, "Sb–Sb": 3.64}, "lowest_mixture_of_other_formulas": [{"formula": "CdSb2O6", "space_group": "P-31m", "share_of_atoms": 0.818, "formation_energy_eV_per_atom": -1.543, "structure_is_from": "the Materials Project"}, {"formula": "CdO", "space_group": "Fm-3m", "share_of_atoms": 0.182, "formation_energy_eV_per_atom": -1.257, "structure_is_from": "the Materials Project"}], "energy_above_that_mixture_meV_per_atom": -56}, "notes_on_the_results": {"notes": ["Through its 8 O, Cd shares edges with 6 Cd and 6 Sb. Through its 6 O, Sb shares edges with 6 Cd, and corners with 6 Sb (Sb–O–Sb 135°).", "Another structure of this formula, one from the Materials Project in space group Imma, lies 12 meV per atom above the crystal.", "The relaxed crystal is itself among the listed phases, one from the Materials Project, and the Materials Project or the COD lists a sample in its space group.", "No moments survive from a start with parallel spins.", "The band gap is indirect, from a point near k = (0.45, 0.45, 0.09) to Γ. The least direct gap lies at Γ. Here k is in the reciprocal axes of the conventional cell."]}, "run_times": {"relaxation_and_ground_state": ["r²SCAN single point, 3 runs (22 atoms): from 6 s (3×3×3 k-mesh) to 11 s (5×5×5 k-mesh) on 4 vCPUs, summing to 28 s.", "r²SCAN relaxation (22 atoms, 4×4×4 k-mesh, 5 steps): 9 s on 4 vCPUs (AMD EPYC).", "r²SCAN single point with band energies, 2 runs (22 atoms, 4×4×4 k-mesh): 16 s (bands at 21 k-points) and 19 s (bands at 13 k-points) on 4 vCPUs (Intel Xeon).", "r²SCAN+SOC single point with band energies (22 atoms, 3×3×3 k-mesh, bands at 7 k-points): 26 s on 4 vCPUs (Intel Xeon 6975P-C).", "Together these used 6.5 vCPU-minutes."]}}